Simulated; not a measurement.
{"formula": "Sc6Sn2B", "space_group": "Fm-3m", "property": "magnetic moments under pressure", "method": {"name": "r²SCAN, from cells of slightly less and more volume with the shape and atoms relaxed, at 0 K", "program": "dft", "known_error": "In our tests of r²SCAN on three strongly magnetic metals, the net moment's fall with pressure was within 12% of the measured one in two of them, but three times too small in YFe₂, and in 29 crystals whose d ln m/d ln V was 1 or more, another meta-GGA found no magnetic order in half, and typically differed by a factor of two in the rest."}, "notes": ["The values leave out spin–orbit coupling."], "caution": "The crystal's structure or ground state is in some doubt; see the notes after the results.", "values": {"log_moment_slope_with_log_volume": 1.02, "hydrostatic_bulk_modulus_GPa": 74.1}, "structure": {"cell": {"a": 9.167}, "sites": [["Sc", "24e", 0.2493, 0, 0], ["Sn", "8c", 0.25, 0.25, 0.25], ["B", "4a", 0, 0, 0]], "relaxed_in": "r²SCAN", "starting_structure": "a calculated one from the Alexandria database"}, "ground_state": {"method": "r²SCAN", "program": "dft", "energy_above_hull_meV_per_atom": 15, "magnetic_order": "ferromagnetic"}, "notes_on_the_results": {"notes": ["With 2% less and more volume (steps of 0.02 in ln V), and the shape and atoms relaxed, in the same magnetic order, the pressure changes by +1.54 and −1.42 GPa, which is a bulk modulus of 74.1 GPa.", "The integral of the spin density's size, which is 0.31 μB per atom, changes by −2.17% when squeezed and by +1.89% when stretched, so d ln m/d ln V is 1.02. The net moment changes by −0.044 and +0.037 μB per formula unit.", "The remaining notes are on the crystal's structure and ground state.", "DFT often gives a metal weak moments that the real one lacks, so this one's may not be real."]}, "run_times": {"this_property": ["r²SCAN relaxation in a fixed cell, 3 runs (9 atoms, 8×8×8 k-mesh, spin-polarised): from 11 s (1 step) to 17 s (3 steps) on 16 vCPUs (AMD EPYC), summing to 44 s."]}}